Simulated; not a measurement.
{"formula": "Mg3Bi2", "space_group": "P-3m1", "property": "band gap", "method": {"name": "HSE06, without phonons or spin–orbit coupling, but for the values that name the coupling", "program": "dft"}, "notes": ["HSE06's band edges were sought on its k-mesh, at points where the ground state's bands lie at or near their edges, and where its own levels pointed to a narrower gap. So a place that symmetry doesn't fix is usually taken from those bands, and is only rough.", "The change that spin–orbit coupling makes to the gap is from HSE06 made self-consistent with it.", "In our tests on 16 gaps under 4 eV, HSE06 with the coupling was 0.2 eV narrower than measured on average, and it can be 1 eV narrower in an ionic crystal.", "Coordinates of k are in the reciprocal axes of the conventional cell."], "caution": "Some of these results are doubtful; see the notes after them.", "values": {"band_gap_eV": 0.24, "gap_type": "indirect", "valence_top_at": "Γ", "conduction_bottom_at": "near k = (0.43, 0, 0.33)", "least_direct_gap_eV": 0.37, "least_direct_gap_at": "Γ", "band_gap_with_spin_orbit_eV": 0.0}, "measured": ["Measured on Mg3Bi2 (amorphous): band gap 0.15 eV (film).", "Measured on Mg3Bi2 (amorphous): optical gap 0.42 eV (film, annealed at 200 K, 40.4 at.% Bi, optical absorption).", "Measured on Mg3Bi2 (amorphous): optical gap 0.26 eV (film, 85 K, as deposited, unannealed, optical absorption)."], "structure": {"cell": {"a": 4.647, "c": 7.373}, "sites": [["Mg", "1a", 0, 0, 0], ["Mg", "2d", "1/3", "2/3", 0.3711], ["Bi", "2d", "1/3", "2/3", 0.7773]], "relaxed_in": "r²SCAN+rVV10", "starting_structure": "a calculated one from the Materials Project"}, "ground_state": {"method": "r²SCAN+rVV10", "program": "dft", "energy_above_hull_meV_per_atom": 0, "band_gap_eV": 0.26, "band_gap_with_spin_orbit_eV": 0.0, "magnetic_order": "none"}, "notes_on_the_results": {"notes": ["With the coupling, any gap is under 0.05 eV."], "on_the_method": {"known_error": "In our tests on 27 semiconductors to which it gave under 1 eV, HSE06 missed the measured gap by 0.2 eV on average."}}, "run_times": {"this_property": ["HSE06 single point with band energies, 4 runs (5 atoms, 144 k-points): from 22 s (bands at 4 k-points) to 68 s (bands at 2 k-points) on 16 vCPUs, summing to 3.1 min.", "HSE06+SOC single point with band energies (5 atoms, 144 k-points, bands at 1 k-point): 2.1 min on 16 vCPUs (Intel Xeon).", "Together these used 83 vCPU-minutes."]}}